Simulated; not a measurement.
{"formula": "Zr4N5", "space_group": "I4/m", "property": "Bader charges", "method": {"name": "r²SCAN, with Bader's analysis of the density", "program": "our DFT code", "known_error": "In our tests on over 100 crystals, our DFT code's and VASP's mean charges of an element differed by 0.01 e in the median, and by about 0.3 e at most, in perchlorates, where our DFT code's match a calculation with all the electrons."}, "notes": ["Sites are numbered by element in the order of the structure's list, and are given only where an element's atoms differ by 0.05 e or more.", "A Bader charge is not an oxidation state: in a salt it's usually smaller, and in an alloy it also counts how the atoms share the space.", "Our own script averages the atoms' charges, and gives any maximum of the density on a bond between two like atoms of a non-metal or metalloid to those atoms.", "Electrons between the atoms, as in an electride, count as an atom's unless the density has a maximum there."], "caution": "The crystal's structure or ground state is in some doubt; see the notes after the results.", "values": {"mean_charges_e": {"Zr": 2.24, "N": -1.79}, "charges_of_unlike_sites_e": {"N1": -1.7, "N2": -1.81}, "mean_basin_volumes_Å3": {"Zr": 11.0, "N": 14.7}}, "structure": {"cell": {"a": 7.255, "c": 4.463}, "sites": [["Zr", "8h", 0.1025, 0.2894, 0], ["N", "2a", 0, 0, 0], ["N", "8h", 0.1814, 0.6106, 0]], "relaxed_in": "r²SCAN", "starting_structure": "a calculated one from the Alexandria database"}, "ground_state": {"method": "r²SCAN", "program": "our DFT code", "energy_above_hull_meV_per_atom": 56, "magnetic_order": "none"}, "notes_on_the_results": {"notes": ["The remaining notes are on the crystal's structure and ground state.", "The crystal lies 56 meV per atom above another structure of this formula, one from OQMD in space group C2/m."]}, "run_times": {"this_property": ["Our DFT code, r²SCAN single point with Bader charges (9 atoms, 768 k-points): 20 s on 4 vCPUs (AMD EPYC)."]}}